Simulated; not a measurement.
{"formula": "Ba2ZnGa3", "space_group": "Fmmm", "property": "optical response and colour of a metal", "method": {"name": "r²SCAN", "program": "dft", "known_error": "In our tests on 21 metals, its reflectance near 633 nm missed the measured one by 4 percentage points in the median, but by 19 to 28 in copper, TiN and AuAl₂, and in an earlier test by 38 in VN."}, "notes": ["The spectrum is that of independent particles, without local fields or spin–orbit coupling. The free electrons' damping isn't calculated, but taken as 0.1 eV. The transitions between bands are smeared by 0.1 eV, and their lifetimes, which would smooth peaks and dips, are left out.", "A reflectance is a flat surface's at normal incidence, and the colour is that of its mirror reflection in daylight. They and ε are means over polarisations. The film is free-standing and has that mean ε, and the sunlight is AM1.5G. The sphere is far smaller than the wavelength, and a value for a range is a mean over photon energy. The dip is the lowest clear local minimum from 390 to 750 nm, and its place is only rough.", "The lowest plasmon is taken as the first energy at which ε₁ rises through zero with an ε₂ under 2, or under 5 if that zero is sharp. The strongest peak of energy loss can lie far higher. Over 8 eV ε₁ often grazes zero, so the plasmon can be many eV wide, and another zero could have counted. Its energy hasn't been tested against measurement."], "values": {"unscreened_plasma_energy_of_free_electrons_eV": 3.06, "least_unscreened_plasma_energy_over_polarisations_eV": 1.37, "polarisation_of_plasmon_and_onset": "along a", "lowest_plasmon_eV": 10.04, "interband_onset_eV": null, "reflectance_percent": {"450 nm": 42, "550 nm": 31, "633 nm": 53, "650 nm": 55}, "permittivity_at_633_nm": {"ε1": -3.5, "ε2": 7.0}, "dip_in_reflectance": {"wavelength_nm": 520, "reflectance_percent": 29}, "interband_ε2": {"0.5 eV": 31, "0.75 eV": 32, "1 eV": 32, "1.25 eV": 22, "1.5 eV": 17, "2 eV": 6.5, "3 eV": 9.5, "5 eV": 6.5}, "plasmonic_quality_−ε1/ε2_at_633_nm": 0.5, "colour_CIELAB": {"L*": 67, "a*": 20, "b*": -5, "C*": 21}, "sunlight_absorbed_by_an_opaque_piece_percent": 48, "daylight_through_a_10_nm_film_percent": 54, "width_of_hyperbolic_range_eV": 0.0, "absorption_of_a_small_sphere_in_water_um2_per_um3": {"400 to 700 nm": 21, "700 to 1350 nm": 6.2}, "mean_interband_ε2_from_800_to_2500_nm": 27}, "structure": {"cell": {"a": 8.83, "b": 10.214, "c": 15.279}, "sites": [["Ba", "8f", 0.25, 0.25, 0.25], ["Ba", "8h", 0, 0.247, 0], ["Zn", "8i", 0, 0, 0.167], ["Ga", "8i", 0, 0, 0.3339], ["Ga", "16n", 0.2477, 0, 0.4172]], "relaxed_in": "r²SCAN", "starting_structure": "a calculated one from the Alexandria database"}, "ground_state": {"method": "r²SCAN", "program": "dft", "energy_above_hull_meV_per_atom": 27, "magnetic_order": "none"}, "notes_on_the_results": {"notes": ["The free electrons' plasma energy is 3.06 eV (3.7 along a, 1.4 along b and 3.6 along c). The plasmon is given for light polarised along a, where the crystal conducts best. That polarisation's ε₁ first rises through zero at 2.25 eV, but with an ε₂ of 6.0 that is too damped to count as a plasmon. The lowest zero that is sharp, or has little loss, is the plasmon at 10.04 eV.", "Up to 8 eV, the mean ε₂ of the transitions between bands has a local peak of 11 at 2.8 eV. For light polarised along a, the ε₂ of the transitions between bands is already over 1 at 0.3 eV, the lowest energy that is looked at, so no onset is given. A clear window, in which it stays under 1 just above the plasmon, is looked for only where the plasmon lies under 5 eV.", "At 633 nm, by axis, ε is −6.6 + 7.1i along a, 3.2 + 7.3i along b and −7.2 + 6.6i along c. Depending on the polarisation, it reflects 62% along a, 31% along b and 65% along c, a contrast of 34 points.", "Between 0.5 and 5 eV, a small sphere of it in water absorbs with its most prominent peak at 2.12 eV, where its cross-section for each volume is 32 μm² per μm³ and ε is −2.7 + 5.4i for the polarisation that absorbs most. By 5 eV that cross-section has risen further, to 89. The sphere's plasmon needs ε₁ near −3.5 and a small ε₂.", "From 2.73 eV to 5.09 eV, ε₁ is negative for one polarisation and positive for another, and that is the widest of several such stretches. But to count as hyperbolic it has to be larger in size than ε₂ in both, and no such range is 0.05 eV wide. Within that stretch it comes nearest at 4.11 eV, where ε is −2.7 + 7.4i along a, 5.1 + 12i along b and −3.0 + 7.1i along c."]}, "run_times": {"this_property": ["r²SCAN single point with independent-particle optics (12 atoms, 189 k-points, 186 bands, k·p interpolation between the k-points): 6.6 min on 4 vCPUs (Intel Xeon)."]}}